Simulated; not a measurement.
{"material": "Cmcm Pd₃Te₂(010) on I4/mmm TiAl₃(001)", "family": "joints between two conductors", "design": {"substrate": "TiAl3", "film": "Pd3Te2", "fit": 1}, "method": "One abrupt interface between two stoichiometric slabs in vacuum, at 0 K, with the film strained to the substrate. Indices are on the axes of each space group's standard setting. Each crystal was relaxed beforehand in r²SCAN+rVV10 in VASP. The learned potential PET-MAD ranked its faces and endings, and with D3 chose the arrangement, and but for magnetic metals and some other magnets set the film's thinning and inner displacements and each slab's far face, which DFT holds as they are. r²SCAN+rVV10 in our DFT code (PAW, 480 eV, dipole correction) relaxed up to 6 Å on each side of the interface, and the same atoms of each slab alone, for up to three pairs of endings. The values are those of the pair with the highest work of separation less the cost of its two cuts, which is the potential's less what the bare slabs gain in DFT.", "check_against_measurements": {"summary": "The works were compared with published values for 30 pairs. The 6 pairs of solid elements, whose values rest on estimated surface energies, were 0.27 J/m² off (root mean square), but the 24 of a metal on a carbide, nitride or boride, mostly measured as liquid drops and then raised by 28% (the median by which the solid metals' calculated surface energies exceed their liquids' measured surface tensions), were 1.3 J/m² too high on average, and their differences hardly beat predicting none (1.15 against 1.26 J/m²). The work functions of 41 faces, nearly all of elements, were 0.31 eV off, and 0.11 eV too low on average. Works between other compounds, and the distance, are unchecked. About a fifth of the library was added after this comparison: most of its magnets, ordered alloys and semimetals, every crystal of over 24 atoms, and those with Pr, Nd or a noble gas.", "properties": {"work of separation": {"bar": "missed, with an error in a change of 1.18 J/m², against a bar of 0.45 and 1.44 for predicting no change", "least_change_taken_as_resolved": "1.45 J/m²"}, "contact potential": {"bar": "missed, with an error in a change of 0.41 eV, against a bar of 0.30 and 0.82 for predicting no change", "least_change_taken_as_resolved": "0.45 eV"}}}, "warnings": ["Nothing tests how far the two crystals would react in time, or whether this interface could be grown. Other faces, endings or oxygen contents can give very different values."], "substrate": {"formula": "TiAl3", "space_group": "I4/mmm", "lattice_lengths_A": [3.816, 3.816, 8.548], "face": "(001)", "cells_in_the_ending": 1, "outer_planes_before_relaxing": "Al₂, TiAl at 2.1 Å", "on_the_relaxed_bare_face": "each element's outermost atom lies at a depth of 0.0 Å for Al and 2.0 Å for Ti", "bare_work_function_eV": 4.24}, "film": {"formula": "Pd3Te2", "space_group": "Cmcm", "lattice_lengths_A": [3.875, 12.691, 7.969], "face": "(010)", "cells_in_the_ending": 1, "outer_planes_before_relaxing": "Pd₂, Te₂ at 1.1 Å, Pd₂ at 2.2 Å", "on_the_relaxed_bare_face": "each element's outermost atom lies at a depth of 0.0 Å for Pd and 0.8 Å for Te", "note": "The lattice lengths are the unstrained crystal's, and the bare levels the strained film's.", "bare_work_function_eV": 4.71}, "fit": "2 cells of Pd₃Te₂(010) on 4 of TiAl₃(001), with [001] along [100], in 58.2 Å² and 88 atoms; the film is strained by −1.5% and −4.2% in the plane and +3.7% along its normal", "values": {"work_of_separation_J_per_m2": 3.35, "shortest_distance_across_A": 2.48, "contact_potential_eV": 0.47}, "standard_errors": {}, "definitions": {"work_of_separation_J_per_m2": "The energy to part the interface into two relaxed slabs, with the film still strained.", "shortest_distance_across_A": "The shortest distance between an atom of the substrate and one of the film.", "contact_potential_eV": "The film's work function less the substrate's, on the bare faces that join."}, "search": ["the learned potential PET-MAD, with D3's dispersion, relaxed 48 placings of 6 pairs of endings, and has a work of separation of 3.47 J/m² for this one", "TiAl₃ ends, before relaxing and in one cell of its face, in Al₂, TiAl at 2.1 Å", "Pd₃Te₂ ends, before relaxing and in one cell of its face, in Pd₂, Te₂ at 1.1 Å, Pd₂ at 2.2 Å"], "other_endings": ["in the same DFT with TiAl₃ ending in TiAl, Al₂ at 2.1 Å and Pd₃Te₂ ending in Pd, Te₂ at 0.4 Å, Pd at 0.8 Å, Pd₂ at 2.5 Å, which ranks 0.30 J/m² behind: contact potential +0.57 eV and work of separation 3.06 J/m², with a bare work function of 4.35 eV for TiAl₃, a bare work function of 4.92 eV for Pd₃Te₂ and Pd–Ti nearest across (its joined cell's furthest atom, of Pd, moved 0.16 Å)", "in the same DFT with Pd₃Te₂ ending in Pd, Te₂ at 0.4 Å, Pd at 0.8 Å, Pd₂ at 2.5 Å, which ranks 0.57 J/m² behind: contact potential +0.68 eV and work of separation 2.79 J/m², with a bare work function of 4.92 eV for Pd₃Te₂ and Pd–Al nearest across (its joined cell's furthest atom, of Pd, moved 1.66 Å; less sure, for a rearranged joined cell)"], "bonding": "shortest distance across 2.48 Å (Pd–Al, the film's atom first); contacts within 1.17 times their covalent radii and 0.7 Å of both atoms' shortest: Pd–Al 27.5 per nm² at 2.48–2.65 Å", "structure": {"cell_A": [[7.631, 0.0, 0.0], [0.0, 7.631, 0.0], [0.0, 0.0, 38.4]], "symbols": "Ti Al Al Al Ti Al Al Al Ti Al Al Al Ti Al Al Al Ti Al Al Al Ti Al Al Al Ti Al Al Al Ti Al Al Al Ti Al Al Al Ti Al Al Al Ti Al Al Al Ti Al Al Al Pd Te Te Pd Pd Pd Te Te Pd Pd Pd Te Te Pd Pd Pd Te Te Pd Pd Pd Te Te Pd Pd Pd Te Te Pd Pd Pd Te Te Pd Pd Pd Te Te Pd Pd", "substrate_atoms": 48, "positions_from_the_learned_potential_A": [[1.91, 1.9, 7.31], [3.81, 3.81, 7.21], [1.9, 3.81, 9.36], [3.81, 1.91, 9.36], [3.82, 3.82, 11.56], [1.91, 1.91, 11.5], [3.81, 1.91, 13.65], [1.91, 3.82, 13.66], [1.91, 1.91, 15.84], [3.79, 3.81, 15.72], [1.91, 3.81, 17.99], [3.84, 1.91, 17.88], [1.91, 5.72, 7.31], [3.81, 7.63, 7.21], [1.9, 7.63, 9.36], [3.81, 5.72, 9.36], [3.82, 7.63, 11.56], [1.91, 5.72, 11.5], [3.81, 5.72, 13.65], [1.91, 7.63, 13.66], [1.91, 5.72, 15.84], [3.79, 7.63, 15.72], [1.91, 7.63, 18.0], [3.84, 5.72, 17.88], [5.72, 1.9, 7.31], [7.63, 3.81, 7.21], [5.72, 3.81, 9.36], [7.63, 1.91, 9.36], [7.63, 3.82, 11.56], [5.72, 1.91, 11.5], [0.01, 1.91, 13.65], [5.72, 3.82, 13.64], [5.73, 1.91, 15.76], [0.02, 3.82, 15.72], [5.72, 3.82, 17.71], [7.6, 1.91, 17.88], [5.72, 5.72, 7.31], [7.63, 7.63, 7.21], [5.72, 7.63, 9.36], [7.63, 5.72, 9.36], [7.63, 7.63, 11.56], [5.72, 5.72, 11.5], [0.01, 5.73, 13.65], [5.72, 0.0, 13.64], [5.72, 5.73, 15.76], [0.02, 7.63, 15.72], [5.72, 0.0, 17.72], [7.6, 5.72, 17.88], [1.91, 3.17, 31.19], [3.83, 5.08, 31.02], [7.62, 5.08, 31.02], [5.73, 3.17, 30.36], [0.49, 3.17, 28.85], [3.33, 3.17, 28.86], [5.73, 3.17, 27.69], [1.91, 1.26, 27.56], [7.12, 5.07, 26.4], [4.34, 5.09, 26.4], [1.91, 5.08, 24.87], [3.84, 3.18, 24.32], [7.62, 3.18, 24.33], [5.73, 1.29, 23.8], [0.5, 1.22, 22.33], [3.33, 1.23, 22.32], [5.73, 1.73, 21.02], [1.9, 3.17, 21.03], [7.35, 3.82, 19.58], [4.09, 3.83, 19.58], [1.91, 6.99, 31.19], [3.83, 1.26, 31.02], [7.62, 1.26, 31.02], [5.73, 6.99, 30.36], [0.49, 6.98, 28.85], [3.33, 6.98, 28.86], [5.73, 6.99, 27.69], [1.91, 5.08, 27.56], [7.12, 1.25, 26.4], [4.34, 1.27, 26.4], [1.91, 1.28, 24.87], [3.83, 7.0, 24.32], [7.63, 6.99, 24.33], [5.73, 5.12, 23.81], [0.5, 5.03, 22.33], [3.32, 5.03, 22.32], [5.73, 5.55, 21.03], [1.91, 6.98, 21.04], [7.36, 0.01, 19.57], [4.08, 0.01, 19.58]], "relaxed_positions_A": [[1.91, 1.9, 7.31], [3.81, 3.81, 7.21], [1.9, 3.81, 9.36], [3.81, 1.91, 9.36], [3.82, 3.82, 11.56], [1.91, 1.91, 11.5], [3.81, 1.91, 13.68], [1.91, 3.81, 13.69], [1.91, 1.9, 15.87], [3.8, 3.81, 15.76], [1.91, 3.8, 18.02], [3.84, 1.9, 17.91], [1.91, 5.72, 7.31], [3.81, 7.63, 7.21], [1.9, 7.63, 9.36], [3.81, 5.72, 9.36], [3.82, 7.63, 11.56], [1.91, 5.72, 11.5], [3.81, 5.72, 13.68], [1.91, 7.63, 13.69], [1.91, 5.72, 15.87], [3.8, 7.63, 15.76], [1.91, 7.62, 18.02], [3.84, 5.72, 17.91], [5.72, 1.9, 7.31], [7.63, 3.81, 7.21], [5.72, 3.81, 9.36], [7.63, 1.91, 9.36], [7.63, 3.82, 11.56], [5.72, 1.91, 11.5], [0.01, 1.91, 13.68], [5.72, 3.81, 13.68], [5.72, 1.91, 15.8], [0.02, 3.81, 15.76], [5.72, 3.82, 17.78], [7.61, 1.9, 17.91], [5.72, 5.72, 7.31], [7.63, 7.63, 7.21], [5.72, 7.63, 9.36], [7.63, 5.72, 9.36], [7.63, 7.63, 11.56], [5.72, 5.72, 11.5], [0.01, 5.72, 13.68], [5.72, -0.0, 13.68], [5.72, 5.72, 15.8], [0.02, 7.63, 15.76], [5.72, 0.0, 17.78], [7.61, 5.72, 17.91], [1.91, 3.18, 31.25], [3.83, 5.09, 31.08], [7.62, 5.09, 31.08], [5.72, 3.18, 30.42], [0.49, 3.18, 28.91], [3.32, 3.18, 28.92], [5.72, 3.18, 27.75], [1.91, 1.27, 27.62], [7.12, 5.08, 26.47], [4.34, 5.1, 26.46], [1.91, 5.13, 24.88], [3.85, 3.24, 24.4], [7.6, 3.24, 24.4], [5.73, 1.36, 23.86], [0.48, 1.17, 22.34], [3.34, 1.18, 22.34], [5.73, 1.69, 21.04], [1.91, 3.14, 21.11], [7.41, 3.82, 19.6], [4.03, 3.82, 19.6], [1.91, 7.0, 31.25], [3.83, 1.28, 31.08], [7.62, 1.27, 31.08], [5.72, 7.0, 30.42], [0.49, 7.0, 28.91], [3.32, 7.0, 28.92], [5.72, 7.0, 27.75], [1.91, 5.09, 27.62], [7.12, 1.26, 26.47], [4.34, 1.28, 26.46], [1.91, 1.35, 24.88], [3.83, 7.05, 24.41], [7.63, 7.05, 24.41], [5.73, 5.22, 23.86], [0.48, 4.99, 22.34], [3.34, 4.99, 22.34], [5.72, 5.51, 21.04], [1.91, 6.96, 21.11], [7.42, 0.0, 19.6], [4.03, 0.0, 19.6]], "largest_force_eV_per_A": 0.047}, "run_times": ["structure search with the learned potential PET-MAD and D3 (88 atoms): 226 s on 16 vCPUs (AMD EPYC).", "r²SCAN+rVV10 relaxation of a slab in our DFT code, 7 runs (40 to 88 atoms): 31 to 194 s each on 16 vCPUs (AMD EPYC, Intel Xeon).", "r²SCAN+rVV10 single point of a slab in our DFT code, 7 runs (40 to 88 atoms): 10 to 222 s each on 16 vCPUs (AMD EPYC, Intel Xeon)."]}